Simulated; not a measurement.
{"material": "amorphous SiO₂/largely crystalline HfO₂ with an oxide layer of Nd", "family": "dipole layers between amorphous silica and largely crystalline hafnia", "design": {"dopant": "Nd", "codopant": null, "share": 50}, "added_cations_1e14_per_cm2": {"Nd": 7.26}, "method": "Learned potentials made this structure. NEP89 quenched the two films, and PET-MAD relaxed them, and then, with every mass set to 25 u, melted the middle of the stack at 5000 K, held it at 3200 K for 4.5 ps, cooled it to 1400 K in 9 ps and then to 100 K, and relaxed it. r²SCAN in our DFT code at 500 eV (PAW, Γ point, dipole correction) then relaxed it for up to 12 steps, towards 0.12 eV/Å. Atoms tagged 0 stayed where the potentials put them, and those tagged 2 moved as one body. The undoped stacks' and crystalline oxides' values were calculated beforehand in our DFT code, with the same PAW files. A threshold shift is the vacuum step of a blank, which is the same stack with a layer of HfO₂, less this stack's. The learned potential is poor for open 4f shells, so it melted La in place of Nd, and only the DFT relaxation tells the two apart. There Nd is trivalent, with its 4f electrons held in the core, so their levels are left out of the gap.", "check_against_measurements": "This method missed its check: for six elements, differences between mean shifts were 0.32 V off, where 0.25 was allowed and predicting no change gives 0.44. That supports a large change's direction, and not its size. The other quantities are unchecked. No measured shift was compared for Nd.", "limits": "There is no silicon channel, gate metal or fixed charge, and the layer was put at the interface by hand. The potentials have no explicit long-range electrostatics. PET-MAD's energies favour large dipoles more than r²SCAN's do, so it probably exaggerates differences between layers. The slab's free faces can set its gap. The melt's height is fixed by an assumed volume for each oxide, which the added thickness mostly repeats.", "note": "This is one small glass. Its step scatters from glass to glass by 0.6 to 1.2 V, depending on the layer, so only the mean of many is a prediction. A state's shares are as our DFT code divides it among the atoms, and another division would give other shares.", "caution": "Some of these results are doubtful; see the notes after them.", "zero_of_the_shifts": "The blank only adds HfO₂ to HfO₂, which should shift nothing, yet its vacuum step lies 0.26 ± 0.05 V from that of the stack with no layer, for an unknown cause. So the zero of these shifts is unsure by about that much, and those from the blank were mostly more negative than the measured ones.", "threshold_shift_of_all_cells_V": {"mean": -0.508, "standard_error": 0.069, "cells": 127, "mean_from_the_stack_with_no_layer": -0.242}, "r2SCAN": {"vacuum_step_hafnia_less_silica_eV": -0.879, "slab_gap_eV": 4.219, "highest_filled_state_shares": {"O": 0.96, "Si": 0.0, "Hf": 0.04, "Nd": 0.0}, "lowest_empty_state_shares": {"O": 0.52, "Si": 0.02, "Hf": 0.12, "Nd": 0.34}, "threshold_shift_V": -0.097, "largest_force_left_eV_per_angstrom": 0.068, "dopants": {"Nd": {"effective_coordination_number": 5.98, "oxygen_bond_angstrom": 2.424, "share_of_its_oxygens_on_Si": 0.62, "share_of_its_oxygens_on_Hf": 0.44}}, "Si_O_Si_bridges": 40, "oxygens_on_one_Si": 16, "O_O_bonds": 0}, "structure_from_the_learned_potentials": {"cell_angstrom": [10.5, 10.5, 30.0], "elements": "O O O O O O Si O Si Si Si O O O O O Si Si Si O O O O O O Si Si Si O O O Si O O O O Si O O O O Si O O O O Si Si O O Si Si O O Si O O O O O Si Si Si Si O O O Si O O O Si O O Hf O O Hf O Hf O O O Hf O Hf O O O O Hf O Hf Hf Hf Hf O O O O O O Hf O O O Hf O Hf O O O O Hf O O Hf Hf O O O Hf O O Hf O Hf O O O Hf Hf O O O Hf Hf O O O O Hf O O Nd O Nd O O Nd Nd Nd O O O Nd O Nd O Nd O O O O", "tags": "10111001101101000101001001100010000101111001000010001111001111100101010121112212222122111221211121121122211112112222121221122112211122122111222111111111111111111111", "positions_angstrom": [[7.737, 2.458, 10.253], [5.072, 6.774, 6.722], [6.334, 5.428, 9.584], [7.667, 4.218, 12.288], [9.982, 5.216, 12.936], [7.881, 7.636, 6.384], [1.552, 8.604, 6.727], [7.336, 7.789, 11.039], [4.679, 5.482, 9.782], [4.148, 9.952, 6.56], [10.089, 9.068, 13.04], [1.83, 5.069, 11.995], [2.979, 3.093, 6.629], [0.415, 2.884, 11.86], [3.766, 5.393, 8.452], [9.77, 1.144, 8.816], [4.413, 2.364, 6.86], [4.819, 2.493, 13.612], [8.202, 1.289, 9.22], [4.124, 4.421, 10.829], [1.189, 4.68, 8.211], [5.832, 3.13, 6.552], [2.454, 8.296, 11.596], [2.469, 7.542, 7.592], [9.342, 5.638, 5.663], [0.293, 4.439, 11.722], [7.421, 9.422, 11.427], [9.357, 4.074, 6.11], [6.7, 7.83, 8.576], [0.802, 9.751, 7.59], [1.119, 6.88, 9.825], [0.252, 5.694, 9.072], [4.373, 0.968, 6.012], [9.897, 6.681, 8.071], [2.63, 5.498, 6.128], [10.314, 8.365, 14.498], [3.447, 0.871, 9.014], [8.421, 1.7, 12.729], [0.715, 9.659, 10.059], [4.008, 5.813, 13.146], [7.756, 6.132, 14.176], [7.42, 2.819, 6.832], [1.883, 1.278, 8.83], [3.464, 3.145, 12.954], [0.444, 3.66, 6.022], [4.423, 2.023, 8.449], [1.805, 4.212, 6.754], [0.62, 0.262, 8.83], [5.455, 3.346, 14.797], [3.784, 10.035, 8.152], [9.432, 7.019, 6.531], [6.34, 7.835, 6.998], [4.499, 0.965, 14.057], [10.115, 4.878, 10.3], [6.418, 7.05, 9.925], [5.949, 2.28, 12.394], [8.34, 2.939, 5.424], [7.462, 1.465, 7.765], [0.581, 10.301, 12.784], [3.742, 0.632, 10.552], [3.396, 4.61, 12.259], [8.484, 4.8, 13.577], [1.502, 4.435, 16.328], [3.541, 6.37, 7.177], [8.438, 3.956, 7.508], [7.77, 10.387, 10.14], [2.795, 9.296, 5.854], [7.468, 2.659, 11.86], [5.598, 9.187, 6.434], [10.479, 7.908, 11.92], [0.24, 7.899, 5.988], [1.097, 8.214, 10.728], [7.696, 3.064, 22.558], [3.998, 0.733, 16.967], [0.134, 6.551, 20.597], [9.485, 8.409, 20.907], [7.696, 10.065, 22.558], [3.858, 1.31, 23.055], [2.855, 4.341, 17.25], [1.192, 6.559, 24.15], [7.74, 1.312, 24.515], [10.224, 6.561, 22.756], [10.223, 3.061, 22.758], [2.98, 4.351, 19.374], [2.487, 4.81, 24.526], [1.192, 3.059, 24.151], [7.811, 4.758, 17.253], [1.414, 8.022, 20.184], [0.753, 1.144, 17.353], [7.739, 4.812, 24.513], [6.447, 3.059, 24.145], [2.358, 10.371, 19.589], [9.11, 4.81, 23.042], [8.506, 8.475, 18.99], [2.518, 1.367, 18.293], [0.512, 9.955, 20.562], [0.046, 1.31, 24.571], [6.006, 4.707, 19.304], [6.13, 9.342, 15.55], [5.3, 1.309, 24.576], [1.68, 10.386, 15.204], [6.78, 1.531, 16.756], [1.193, 10.059, 24.151], [0.046, 4.811, 24.572], [2.446, 6.563, 22.569], [4.448, 8.85, 17.667], [7.933, 5.063, 19.211], [1.259, 4.963, 20.32], [10.434, 3.18, 20.492], [10.222, 10.06, 22.759], [1.397, 3.206, 15.307], [8.934, 3.175, 19.208], [4.97, 10.06, 22.763], [6.446, 6.559, 24.144], [2.487, 1.313, 24.527], [5.299, 8.309, 24.576], [3.106, 8.321, 19.073], [9.11, 1.31, 23.043], [10.107, 9.826, 18.817], [2.445, 3.064, 22.567], [7.697, 6.564, 22.558], [5.228, 6.406, 20.396], [3.674, 8.41, 14.316], [2.487, 8.312, 24.524], [3.859, 8.31, 23.053], [9.533, 6.54, 18.894], [3.273, 9.546, 15.949], [5.3, 4.81, 24.576], [7.739, 8.311, 24.512], [9.258, 4.926, 20.968], [0.111, 9.845, 16.563], [5.924, 10.263, 17.31], [0.045, 8.309, 24.573], [4.971, 3.06, 22.763], [4.05, 4.852, 20.998], [6.447, 10.059, 24.145], [9.11, 8.31, 23.042], [4.262, 8.18, 20.745], [10.146, 1.251, 20.961], [3.705, 6.359, 18.966], [4.971, 6.559, 22.761], [3.858, 4.809, 23.054], [2.445, 10.066, 22.568], [4.031, 2.667, 18.865], [3.108, 10.357, 12.444], [9.059, 8.414, 17.009], [5.755, 7.496, 13.632], [6.077, 9.595, 12.337], [4.829, 7.032, 10.409], [9.231, 2.595, 16.969], [0.21, 1.88, 13.883], [9.416, 6.287, 16.194], [8.865, 3.741, 14.748], [8.52, 9.43, 12.682], [7.078, 7.006, 19.661], [5.468, 3.499, 17.099], [9.305, 0.553, 15.502], [1.821, 6.976, 13.656], [7.066, 9.774, 18.779], [7.116, 0.609, 14.327], [1.33, 5.888, 15.572], [0.153, 4.446, 17.253], [1.889, 8.753, 17.206], [1.558, 2.739, 19.424]]}, "structure_after_r2SCAN": {"cell_angstrom": [10.5, 10.5, 30.0], "elements": "O O O O O O Si O Si Si Si O O O O O Si Si Si O O O O O O Si Si Si O O O Si O O O O Si O O O O Si O O O O Si Si O O Si Si O O Si O O O O O Si Si Si Si O O O Si O O O Si O O Hf O O Hf O Hf O O O Hf O Hf O O O O Hf O Hf Hf Hf Hf O O O O O O Hf O O O Hf O Hf O O O O Hf O O Hf Hf O O O Hf O O Hf O Hf O O O Hf Hf O O O Hf Hf O O O O Hf O O Nd O Nd O O Nd Nd Nd O O O Nd O Nd O Nd O O O O", "tags": "10111001101101000101001001100010000101111001000010001111001111100101010121112212222122111221211121121122211112112222121221122112211122122111222111111111111111111111", "positions_angstrom": [[7.729, 2.48, 10.218], [5.072, 6.774, 6.722], [6.3, 5.456, 9.64], [7.6, 4.266, 12.217], [9.878, 5.338, 12.881], [7.881, 7.636, 6.384], [1.552, 8.604, 6.727], [7.304, 7.817, 11.04], [4.644, 5.537, 9.796], [4.148, 9.952, 6.56], [10.062, 9.124, 12.967], [1.752, 5.157, 12.025], [2.979, 3.093, 6.629], [0.336, 2.95, 11.888], [3.766, 5.393, 8.452], [9.77, 1.144, 8.816], [4.413, 2.364, 6.86], [4.73, 2.523, 13.506], [8.202, 1.289, 9.22], [4.052, 4.53, 10.863], [1.189, 4.68, 8.211], [5.832, 3.13, 6.552], [2.442, 8.322, 11.576], [2.469, 7.542, 7.592], [9.342, 5.638, 5.663], [0.227, 4.502, 11.742], [7.391, 9.444, 11.419], [9.357, 4.074, 6.11], [6.7, 7.83, 8.576], [0.802, 9.751, 7.59], [1.134, 6.884, 9.8], [0.252, 5.694, 9.072], [4.373, 0.968, 6.012], [9.897, 6.681, 8.071], [2.63, 5.498, 6.128], [10.296, 8.454, 14.435], [3.447, 0.871, 9.014], [8.321, 1.737, 12.702], [0.705, 9.659, 10.042], [3.909, 5.915, 13.192], [7.65, 6.207, 14.123], [7.42, 2.819, 6.832], [1.883, 1.278, 8.83], [3.382, 3.221, 12.917], [0.444, 3.66, 6.022], [4.423, 2.023, 8.449], [1.805, 4.212, 6.754], [0.62, 0.262, 8.83], [5.397, 3.321, 14.707], [3.784, 10.035, 8.152], [9.432, 7.019, 6.531], [6.34, 7.835, 6.998], [4.394, 0.986, 13.92], [10.089, 4.908, 10.291], [6.386, 7.081, 9.934], [5.872, 2.323, 12.299], [8.34, 2.939, 5.424], [7.462, 1.465, 7.765], [0.535, 10.37, 12.678], [3.73, 0.63, 10.55], [3.324, 4.71, 12.29], [8.387, 4.888, 13.5], [1.325, 4.447, 16.135], [3.541, 6.37, 7.177], [8.438, 3.956, 7.508], [7.74, 10.398, 10.124], [2.795, 9.296, 5.854], [7.402, 2.703, 11.81], [5.598, 9.187, 6.434], [10.473, 7.934, 11.887], [0.24, 7.899, 5.988], [1.103, 8.216, 10.695], [7.253, 3.079, 22.325], [3.766, 0.813, 16.82], [-0.195, 6.561, 20.404], [9.134, 8.412, 20.683], [7.252, 10.08, 22.326], [3.414, 1.326, 22.822], [2.696, 4.358, 17.043], [0.749, 6.574, 23.917], [7.296, 1.328, 24.282], [9.781, 6.576, 22.523], [9.78, 3.076, 22.525], [2.664, 4.377, 19.16], [2.043, 4.825, 24.293], [0.749, 3.074, 23.918], [7.556, 4.753, 17.042], [1.074, 8.034, 19.953], [0.414, 1.223, 17.238], [7.296, 4.827, 24.28], [6.003, 3.074, 23.912], [2.032, 10.405, 19.412], [8.666, 4.826, 22.81], [8.209, 8.465, 18.761], [2.212, 1.406, 18.128], [0.176, 9.972, 20.368], [-0.397, 1.325, 24.338], [5.681, 4.72, 19.065], [6.02, 9.314, 15.405], [4.857, 1.324, 24.343], [1.444, 10.59, 15.108], [6.561, 1.53, 16.616], [0.749, 10.074, 23.918], [-0.398, 4.826, 24.339], [2.003, 6.578, 22.336], [4.151, 8.915, 17.493], [7.613, 5.073, 18.986], [0.928, 4.993, 20.104], [10.115, 3.198, 20.282], [9.779, 10.075, 22.526], [1.281, 3.255, 15.079], [8.635, 3.184, 18.99], [4.527, 10.075, 22.53], [6.003, 6.574, 23.911], [2.044, 1.328, 24.294], [4.856, 8.324, 24.343], [2.788, 8.357, 18.889], [8.666, 1.325, 22.81], [9.792, 9.842, 18.611], [2.001, 3.08, 22.335], [7.254, 6.579, 22.325], [4.902, 6.435, 20.188], [3.454, 8.54, 14.216], [2.044, 8.327, 24.292], [3.416, 8.325, 22.82], [9.234, 6.529, 18.658], [2.97, 9.652, 15.827], [4.856, 4.825, 24.343], [7.295, 8.326, 24.28], [8.905, 4.943, 20.746], [-0.188, 9.89, 16.431], [5.676, 10.269, 17.136], [-0.398, 8.324, 24.34], [4.527, 3.075, 22.53], [3.726, 4.876, 20.775], [6.003, 10.074, 23.912], [8.667, 8.325, 22.81], [3.925, 8.209, 20.556], [9.825, 1.27, 20.745], [3.397, 6.416, 18.759], [4.528, 6.574, 22.528], [3.414, 4.824, 22.822], [2.001, 10.081, 22.336], [3.726, 2.683, 18.731], [2.948, 10.396, 12.408], [8.795, 8.417, 16.8], [5.645, 7.656, 13.705], [6.064, 9.617, 12.358], [4.781, 7.112, 10.343], [8.952, 2.66, 16.781], [0.021, 1.871, 13.83], [9.279, 6.257, 16.103], [8.797, 3.821, 14.654], [8.504, 9.49, 12.641], [6.754, 7.014, 19.412], [5.198, 3.421, 16.999], [9.051, 0.634, 15.359], [1.718, 7.022, 13.586], [6.776, 9.774, 18.614], [6.938, 0.668, 14.224], [1.123, 5.938, 15.463], [-0.007, 4.412, 17.093], [1.58, 8.816, 17.035], [1.279, 2.762, 19.271]]}, "notes_on_the_results": {"known_limit": "Where our DFT code holds a lanthanide's 4f shell in the core, it uses pslibrary's PAW files with an added f projector. That projector was set by agreement with VASP, so a repeat in VASP isn't wholly independent. "}, "run_times": ["melt and quench of 2 cells with the learned potential PET-MAD, 64 runs (164 atoms): 2,869 to 5,592 s each on 4 vCPUs (AMD EPYC, Intel Xeon).", "r²SCAN relaxation in our DFT code, 127 runs (164 atoms): 146 to 1,504 s each on 16 vCPUs (AMD EPYC, Intel Xeon).", "HSE06 single point in our DFT code, 4 runs (164 atoms): 504 to 680 s each on 16 vCPUs (AMD EPYC, Intel Xeon)."]}